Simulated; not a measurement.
{"formula": "Ba2InAsS5", "space_group": "Cmc2_1", "property": "spontaneous polarisation and its reversal", "method": {"name": "r²SCAN+rVV10, by the Berry phase along a path from a relaxed non-polar structure, at 0 K", "program": "The DFT code, with our own scripts for that structure, the path, the branch and the barrier", "known_error": "In our tests on 22 ferroelectric phases, the polarisation at 0 K was typically 28% from the one measured at finite temperature and usually too high, by half or more in all five with barriers under 5 meV per atom. At worst it was 6.6 times the measured one in SrBi₂Ta₂O₉ and 3.5 times in Sn₂P₂S₆, or 1.9 and 2.3 times other published values, which we took up only after seeing those misses. No measurement tests the barrier or the field."}, "notes": ["The polarisation is the change from the reference, a non-polar structure halfway to the reversed crystal, on the one branch that the Berry phase follows over 6 points of a path from there to the crystal, which are interpolated and not relaxed. It is the charge that this route carries, and one that moves other atoms, or turns whole molecules, can give another size or the opposite sign.", "The reference was relaxed with its symmetry held, and is given with its own axes, origin and order of sites.", "The reference is the top of the path. Another route could be easier.", "The ideal field comes from the path's steepest slope of the energy against the polarisation, with the whole crystal turning over at once. Real crystals switch at far lower fields, by moving the walls between domains, if they don't break down first.", "The search went on to far references, which take a large shear, or a shift of over 1.2 Å for some atom or 0.56 Å as a root mean square.", "Of five far references that were found, DFT was given only the two that a learned potential, PET-OMat, chose after relaxing each itself. No value here is the potential's.", "References were sought only in the crystal's primitive cell. An antipolar order that needs a larger cell wasn't tried, and could lie far lower, even below the crystal.", "The remaining notes are on the crystal's structure and ground state.", "The gap in r²SCAN+rVV10 is typically 20 to 30% too narrow, by our tests."], "structure": {"cell": {"a": 4.073, "b": 18.028, "c": 12.615}, "sites": [["Ba", "4a", 0, 0.114, 0], ["Ba", "4a", 0, 0.1327, 0.3904], ["As", "4a", 0, 0.2243, 0.6716], ["In", "4a", 0, 0.4357, 0.2366], ["S", "4a", 0, 0.0431, 0.6294], ["S", "4a", 0, 0.2836, 0.0458], ["S", "4a", 0, 0.3082, 0.3194], ["S", "4a", 0, 0.3475, 0.6921], ["S", "4a", 0, 0.4974, 0.905]], "relaxed_in": "r²SCAN+rVV10", "starting_structure": "a guess, made by putting other elements into a known structure and scaling its cell"}, "values": {"spontaneous_polarisation_μC_per_cm2": 27.7, "switching_barrier_upper_bound_meV_per_atom": 87.1, "polar_well_depth_upper_bound_meV_per_atom": 87.1, "ideal_switching_field_upper_bound_MV_per_cm": 42.9, "its_components_along_the_axes_μC_per_cm2": {"c": 27.7}, "quanta_between_branches_μC_per_cm2": {"c": 43.6}, "shifts_along_the_polarisation_Å": {"Ba1": 0.36, "Ba2": 0.32, "As": 0.04, "In": 0.86, "S1": -0.49, "S2": 0.18, "S3": 0.18, "S4": 0.3, "S5": -0.17}, "reference_band_gap_eV": 0.53, "reference_energy_above_the_crystal_meV_per_atom": 87.1, "reference_structure": {"space_group": "Cmcm", "cell": {"a": 4.293, "b": 17.623, "c": 12.091}, "sites": [["Ba", "8f", 0, 0.3849, 0.053], ["In", "4c", 0, 0.0845, 0.25], ["As", "4c", 0, 0.7279, 0.25], ["S", "4a", 0, 0, 0], ["S", "4c", 0, 0.5185, 0.25], ["S", "4c", 0, 0.8504, 0.25], ["S", "8f", 0, 0.1996, 0.1132]]}}, "ground_state": {"method": "r²SCAN+rVV10", "program": "dft", "energy_above_hull_meV_per_atom": 50, "magnetic_order": "none"}, "notes_on_the_results": {"notes": ["The shifts of the crystal's sites run from the reference to the crystal, and are measured from the mean of the S atoms. The largest shift in any direction is 0.94 Å, of In.", "The path has a gap at every point that was calculated.", "A far one, in space group C2/c, lies 266 meV per atom above the crystal. It gives no polarisation, since it has no gap, or one under 0.15 eV, in r²SCAN+rVV10 (whose gaps are usually too narrow).", "A far one, in space group C2/c, lies 306 meV per atom above the crystal. It gives no polarisation, since it has no gap, or one under 0.15 eV, in r²SCAN+rVV10 (whose gaps are usually too narrow)."]}, "run_times": {"this_property": ["r²SCAN+rVV10 relaxation, 6 runs (18 atoms): from 17 s (20 k-points, 10 steps) to 36 s (108 k-points, 7 steps) on 16 vCPUs (AMD EPYC), summing to 2.2 min.", "r²SCAN+rVV10 single point, 3 runs (18 atoms): from 12 s (120 k-points) to 22 s (240 k-points) on 16 vCPUs, summing to 55 s.", "r²SCAN+rVV10 single point with band energies, 3 runs (18 atoms, 81 k-points): from 12 s (bands at 7 k-points) to 25 s (bands at 87 k-points) on 16 vCPUs, summing to 51 s.", "r²SCAN+rVV10 single point with Berry-phase polarisation, 4 runs (18 atoms, 72 k-points): 29 to 35 s each on 4 vCPUs (Intel Xeon), summing to 2.2 min.", "r²SCAN+rVV10 single point with Berry-phase polarisation, 2 runs (18 atoms, 72 k-points): 11 to 13 s each on 16 vCPUs (AMD EPYC).", "The learned potential PET-OMat, screening of polarisation-switching paths (18 atoms, 5 paths): 27 s on 4 vCPUs (Intel Xeon).", "Together these used 80 vCPU-minutes."]}}